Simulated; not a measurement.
{"formula": "BaAg", "space_group": "Pnma", "property": "vacancy", "of": {"defect": "Ba vacancy", "charge": 0}, "method": {"name": "r²SCAN supercell, relaxed in a fixed cell", "program": "dft", "known_error": "In 25 pure metals the vacancy's energy was 0.3 eV from the measured one on average and up to 1.1 eV off; no alloy or metallic compound was checked, and of magnetic compounds only two oxides, whose O vacancies were 0.3 and 0.9 eV too high."}, "notes": ["It is in a supercell of 48 atoms that repeats every 11.0 Å.", "In the compound the chemical potential of Ba is at most its element's, and wherever it is lower, the vacancy costs less by as much."], "values": {"formation_energy_with_its_atom_put_in_its_element_eV": 1.71, "the_same_with_no_atom_moved_eV": 1.85, "element_as": "bcc Ba (space group Im-3m)", "change_of_net_moment_muB": 0.0}, "structure": {"cell": {"a": 8.749, "b": 4.976, "c": 6.641}, "sites": [["Ba", "4c", 0.1813, 0.25, 0.1308], ["Ag", "4c", 0.033, 0.25, 0.6129]], "relaxed_in": "r²SCAN", "starting_structure": "a measured one from the Crystallography Open Database"}, "ground_state": {"method": "r²SCAN", "program": "dft", "energy_above_hull_meV_per_atom": 0, "magnetic_order": "none"}, "notes_on_the_results": {"notes": ["Relaxing moves the nearest atoms: 7 Ag by between 0.07 Å inwards and 0.22 Å outwards.", "A learned potential (PET-OMat) gave DFT its first guess, and found no other low minimum by pushing the atoms around this vacancy."]}, "run_times": {"this_property": ["The learned potential PET-OMat, relaxations of a supercell with a vacancy (47 atoms, 1 defect position): 37 s on 16 vCPUs (AMD EPYC).", "r²SCAN relaxation in a fixed cell, 2 runs (8 k-points, 4 steps): 32 s (47 atoms) and 36 s (48 atoms) on 16 vCPUs (AMD EPYC).", "r²SCAN single point, 5 runs: from 11 s (8 atoms, 576 k-points) to 4.4 min (47 atoms, 8 k-points, spin-polarised) on 16 vCPUs (AMD EPYC), summing to 12 min.", "r²SCAN single point (8 atoms, 48 k-points): 8 s on 4 vCPUs (AMD EPYC).", "Together these used 3.6 vCPU-hours.", "Its runs, timed or not, include those on the perfect crystal, but not any shared ones behind its element's energy."]}}